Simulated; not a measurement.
{"property": "core-level binding energies and their shifts (XPS)", "surface": "bare CoSi₂(111), ending in a Si–Co–Si trilayer", "species": "WCl6 (tungsten hexachloride), after a reaction on the surface. It is split into Cl5W (bonded to the surface's Co and Si) and Cl (bonded to the surface's Si). Within the adsorbate 1 W–Cl bond opened.", "structure_from": "r²SCAN+rVV10 in our DFT code relaxed it, after a search with a learned potential. That search was for the whole adsorbate and met this product on the way, so other products may lie lower, and the barrier to it wasn't calculated. In that functional it lies at -2.90 eV from the clean slab and the free adsorbate.", "series": ["Core levels of the products of the adsorption of compounds of W on bare CoSi₂(111), ending in a Si–Co–Si trilayer, changing the ligands", "Core levels of the products of the adsorption of WCl6 on bare silicides and aluminides, changing the compound"], "slab": "The slab was cut from the bulk crystal, with 3 Si–Co–Si trilayers. The lowest is held at the bulk's places. Here its cell has 54 Si, 27 Co, W and 6 Cl in all, on 1.10 nm², which makes 0.91 of the added species per nm².", "definition": "A binding energy is the energy that takes one electron out of that atom's core shell, with the other electrons relaxed and the nuclei held, as in the main line of an X-ray photoelectron spectrum (XPS). It counts from the Fermi level. For a shift from a gas, the clean face's work function is added. A shift is this line less the other, so that a positive one is a higher binding energy. Its initial-state part is the change in the depth of the shell's Kohn–Sham level without a hole, and its final-state part is the rest, which is negative where the hole is better screened. Satellites, multiplets and vibrations are left out.", "method": "Plane-wave PAW DFT in VASP 6.6.1, in r²SCAN, RPBE and PBEsol, all on that one structure, with a cutoff of 450 eV, real-space projectors, Gaussian smearing of 0.15 eV, a shifted 3×3 mesh, and the Coulomb kernel cut off across the vacuum. The PAW files are Si_GW, Co, W_sv_GW and Cl_GW. Each energy is the difference of two self-consistent total energies, with and without the hole (ΔSCF). The hole is spherical and has no spin, and the rest of the core is frozen. The runs have no spin. The electron goes to the Fermi level. Our own classical correction, for a charge and its mirror image with the calculated dipole, takes out the repulsion of the hole's periodic images. Charges are Bader's, from critic2, and count the hole's own. They're only a rough guide to a shift, since a hole makes its atom's basin swell, and the border between two atoms of one element moves easily. So a species' gain of Bader electrons overstates what the hole draws from the slab, most of all where its atom is bonded to the surface. A bond here is a distance within about 0.4 Å of the sum of two covalent radii.", "scale": "The calculation gives only differences, so each functional is made to match one measured line of each element, which no shift depends on: W 4f7/2 at 31.4 eV from the Fermi level in tungsten (as given by the X-Ray Data Booklet); Cl 2p3/2 at 207.39 eV in HCl gas (as given by Beach, 1985); Co 2p3/2 at 778.06 eV from the Fermi level in CoTe₂ (as given by Shelke et al., 2025); Si 2p3/2 at 107.1 eV in SiH4 gas (our estimate from the 107.3 eV that Ozaki et al., 2016 give for Si 2p, which we take for the doublet's centre).", "known_errors": "Our lab check was on faces of metals, clean and with atoms or small molecules. r²SCAN missed 19 measured shifts of the substrate's own top atoms by 0.07 eV on average, or 20% of their mean size (RPBE by 0.06 eV and PBEsol by 0.06 eV), and by 0.1 at most, and had the right sign in 15 of the 15 of 0.2 eV or more. It missed 34 binding energies by 0.20 eV on average, or 0.05% (RPBE by 0.26 eV and PBEsol by 0.27 eV), and by 0.7 at most. In a change of those from one species or surface to another it missed by 0.29 eV, or 23% of the changes' mean size. That met our own marks. It had no case like this one, with such a species on this sort of substrate, so these values' errors may be larger. A transition metal's own line in a compound is less sure: r²SCAN missed 6 measured shifts of Ti, Cr, Fe and Co between gases by 0.45 eV on average, or 18% (HSE06 by 0.30 eV). The scale of W and Co is set in a metallic crystal, and carries over to other materials less well. On such scales r²SCAN's binding energies of gases were off from measurements by -0.1 to +0.1 eV for Sn, -1.2 to -0.3 eV for Ti, -1.1 to -0.3 eV for Cr, +0.3 to +0.4 eV for Fe and +0.2 to +0.9 eV for Co (at most 0.3%), and no other element was tested. A distance between such a line and another element's has that error too, and shifts between like compounds should be surer. On the molecules by which we chose the PAW files, r²SCAN's shifts differed on average from those of all-electron PySCF, whose whole core relaxes, by 0.07 eV for W (1%; 4 molecules; 0.03 eV in the final-state part alone), 0.09 eV for Cl (3%; 7 molecules; 0.03 eV in the final-state part alone), 0.04 eV for Co (5%; 2 molecules; 0.17 eV in the final-state part alone) and 0.18 eV for Si (7%; 6 molecules; 0.11 eV in the final-state part alone). In tests on Al, Cu or Ru, a line moved by 0.02 eV on average and 0.07 at most with the holes twice as far apart, at the same coverage (6 holes, in PBEsol); by 0.01 eV on average and 0.02 at most with a finer k-mesh (6 holes, in PBEsol); by 0.04 eV on average and 0.14 at most with a cutoff of 600 eV and exact projectors (6 holes, in r²SCAN). At the top of a tall species the holes' distance moved one by 0.11 eV. No thicker slab of a metal was tested. No shift of a surface species from a free molecule was checked against measurements, and such a one also has the error of the face's vacuum level. The lines are for this coverage, and include the field of the species in the other cells. In three PBEsol tests outside metals, a quarter of the coverage moved a line by 0.14 to 0.37 eV, or 14 to 27% of the species' change to the vacuum level. A line also depends on its structure: bonds 0.02 Å shorter moved one molecule's Hf 4f by 0.22 eV.", "substrate": {"about": "Its own lines are of a hole in a supercell of 81 atoms of the bulk crystal, at the slab's calculated lattice. The scales' crystals have lattices of their own, so even a pure metal's line can differ a little from the one that sets its scale.", "binding_energy_eV": {"Co 2p3/2": {"r²SCAN": 778.54, "RPBE": 778.61, "PBEsol": 778.59}, "Si 2p3/2": {"r²SCAN": 99.39, "RPBE": 99.5, "PBEsol": 99.58}}, "clean_face's_work_function_eV": {"r²SCAN": 5.29, "RPBE": 5.06, "PBEsol": 5.2}, "work_function_with_the_species_in_r²SCAN_eV": 5.72}, "lines": [{"line": "W 4f7/2", "atom": "W1", "which_is": "W in Cl5W, bonded to 5 Cl, and to Co and Si of the surface", "atoms_like_it_with_itself": 1, "bond_lengths_ang": {"Cl": [2.27, 2.27, 2.37, 2.57, 2.57], "surface Co": [2.41], "surface Si": [2.97]}, "height_over_the_clean_face's_outermost_heavy_atom_ang": 2.1, "binding_energy_eV": {"r²SCAN": 32.44, "RPBE": 32.39, "PBEsol": 32.37}, "shifts": [{"from": "free WCl6's W bonded to 6 Cl", "eV": {"r²SCAN": -5.44, "RPBE": -5.2, "PBEsol": -5.05}, "initial-state_part_in_r²SCAN_eV": -2.14, "final-state_part_in_r²SCAN_eV": -3.3}], "in_r²SCAN": {"bader_charge_without_and_with_the_hole_e": [1.81, 1.32], "species'_gain_of_bader_electrons_with_the_hole": 1.29, "correction_for_the_hole's_images_already_included_eV": 0.0}}, {"line": "Cl 2p3/2", "atom": "Cl2", "which_is": "Cl, bonded to Si of the surface", "atoms_like_it_with_itself": 1, "bond_lengths_ang": {"surface Si": [2.08]}, "height_over_the_clean_face's_outermost_heavy_atom_ang": 1.9, "binding_energy_eV": {"r²SCAN": 198.28, "RPBE": 198.31, "PBEsol": 198.34}, "shifts": [{"from": "free WCl6's Cl bonded to W", "eV": {"r²SCAN": -2.12, "RPBE": -2.22, "PBEsol": -2.14}, "initial-state_part_in_r²SCAN_eV": -0.33, "final-state_part_in_r²SCAN_eV": -1.79}], "in_r²SCAN": {"bader_charge_without_and_with_the_hole_e": [-0.72, -0.06], "species'_gain_of_bader_electrons_with_the_hole": 0.49, "correction_for_the_hole's_images_already_included_eV": -0.01}}, {"line": "Cl 2p3/2", "atom": "Cl3", "which_is": "Cl in Cl5W, bonded to W, and to Si of the surface", "atoms_like_it_with_itself": 2, "bond_lengths_ang": {"W": [2.57], "surface Si": [2.16]}, "height_over_the_clean_face's_outermost_heavy_atom_ang": 2.1, "binding_energy_eV": {"r²SCAN": 198.93, "RPBE": 198.97, "PBEsol": 199.02}, "shifts": [{"from": "free WCl6's Cl bonded to W", "eV": {"r²SCAN": -1.47, "RPBE": -1.56, "PBEsol": -1.47}, "initial-state_part_in_r²SCAN_eV": 0.61, "final-state_part_in_r²SCAN_eV": -2.08}], "in_r²SCAN": {"bader_charge_without_and_with_the_hole_e": [-0.67, -0.09], "species'_gain_of_bader_electrons_with_the_hole": 0.65, "correction_for_the_hole's_images_already_included_eV": 0.0}}, {"line": "Cl 2p3/2", "atom": "Cl4", "which_is": "Cl in Cl5W, bonded to W", "atoms_like_it_with_itself": 1, "bond_lengths_ang": {"W": [2.37]}, "height_over_the_clean_face's_outermost_heavy_atom_ang": 4.3, "doubt": "The hole draws much of an electron from the slab, although it lies over 4 Å above the surface. That state may be weak in a spectrum, whose main line would then lie higher.", "binding_energy_eV": {"r²SCAN": 197.27, "RPBE": 197.39, "PBEsol": 197.44}, "shifts": [{"from": "free WCl6's Cl bonded to W", "eV": {"r²SCAN": -3.13, "RPBE": -3.13, "PBEsol": -3.05}, "initial-state_part_in_r²SCAN_eV": -1.2, "final-state_part_in_r²SCAN_eV": -1.93}], "in_r²SCAN": {"bader_charge_without_and_with_the_hole_e": [-0.51, 0.02], "species'_gain_of_bader_electrons_with_the_hole": 0.91, "correction_for_the_hole's_images_already_included_eV": -0.08}}, {"line": "Cl 2p3/2", "atom": "Cl5", "which_is": "Cl in Cl5W, bonded to W", "atoms_like_it_with_itself": 2, "bond_lengths_ang": {"W": [2.27]}, "height_over_the_clean_face's_outermost_heavy_atom_ang": 2.6, "binding_energy_eV": {"r²SCAN": 197.95, "RPBE": 198.07, "PBEsol": 198.13}, "shifts": [{"from": "free WCl6's Cl bonded to W", "eV": {"r²SCAN": -2.45, "RPBE": -2.46, "PBEsol": -2.35}, "initial-state_part_in_r²SCAN_eV": -0.11, "final-state_part_in_r²SCAN_eV": -2.34}], "in_r²SCAN": {"bader_charge_without_and_with_the_hole_e": [-0.47, 0.01], "species'_gain_of_bader_electrons_with_the_hole": 0.81, "correction_for_the_hole's_images_already_included_eV": -0.01}}, {"line": "Co 2p3/2", "atom": "Co6", "which_is": "surface Co bonded to 7 Si, and to W of the species", "atoms_like_it_with_itself": 1, "bond_lengths_ang": {"Si": "2.23 to 2.57", "species W": [2.41]}, "height_over_the_clean_face's_outermost_heavy_atom_ang": -0.3, "binding_energy_eV": {"r²SCAN": 778.88, "RPBE": 778.88, "PBEsol": 778.87}, "shifts": [{"from": "the substrate's own line", "eV": {"r²SCAN": 0.34, "RPBE": 0.28, "PBEsol": 0.28}, "initial-state_part_in_r²SCAN_eV": 0.53, "final-state_part_in_r²SCAN_eV": -0.19}], "in_r²SCAN": {"bader_charge_without_and_with_the_hole_e": [-1.1, -0.82], "correction_for_the_hole's_images_already_included_eV": 0.0}}, {"line": "Si 2p3/2", "atom": "Si7", "which_is": "surface Si bonded to 3 Co and 3 Si, and to Cl of the species", "atoms_like_it_with_itself": 3, "bond_lengths_ang": {"Co": [2.23, 2.26, 2.3], "Si": [2.54, 2.6, 2.61], "species Cl": [2.16]}, "height_over_the_clean_face's_outermost_heavy_atom_ang": 0.0, "binding_energy_eV": {"r²SCAN": 99.72, "RPBE": 99.77, "PBEsol": 99.86}, "shifts": [{"from": "the substrate's own line", "eV": {"r²SCAN": 0.33, "RPBE": 0.28, "PBEsol": 0.29}, "initial-state_part_in_r²SCAN_eV": 0.33, "final-state_part_in_r²SCAN_eV": 0.0}], "in_r²SCAN": {"bader_charge_without_and_with_the_hole_e": [0.97, 0.01], "range_of_the_like_atoms'_initial-state_shifts_from_this_one_eV": [-0.08, 0.01], "correction_for_the_hole's_images_already_included_eV": 0.0}}, {"line": "Si 2p3/2", "atom": "Si8", "which_is": "surface Si bonded to 3 Co and 3 Si, and to W of the species", "atoms_like_it_with_itself": 1, "bond_lengths_ang": {"Co": [2.23, 2.24, 2.24], "Si": [2.58, 2.61, 2.61], "species W": [2.97]}, "height_over_the_clean_face's_outermost_heavy_atom_ang": 0.0, "binding_energy_eV": {"r²SCAN": 98.71, "RPBE": 98.84, "PBEsol": 98.97}, "shifts": [{"from": "the substrate's own line", "eV": {"r²SCAN": -0.68, "RPBE": -0.66, "PBEsol": -0.6}, "initial-state_part_in_r²SCAN_eV": -0.34, "final-state_part_in_r²SCAN_eV": -0.34}], "in_r²SCAN": {"bader_charge_without_and_with_the_hole_e": [0.55, -0.35], "correction_for_the_hole's_images_already_included_eV": 0.0}}], "agreement_of_the_functionals": {"shifts_whose_sign_they_agree_on": 8, "shifts_whose_sign_they_disagree_on": 0, "their_mean_span": "0.12 eV, or 6% of the shifts' mean size"}, "clean_face's_top_atoms'_binding_energies_in_r²SCAN_eV": ["Si bonded to 3 Co and 3 Si, 0.0 Å deep: 98.54", "Co bonded to 7 Si, 0.7 Å deep: 778.24", "Si bonded to 4 Co and 3 Si, 1.4 Å deep: 99.23", "Si bonded to 4 Co, 2.9 Å deep: 99.33"], "structure": {"about": "In Å, with z along the outward normal. The atoms with lines are numbered, and the rest of the species and the slab's nearest atoms follow.", "cell_ang": [[11.259, 0.0, 0.0], [-5.629, 9.75, 0.0], [0.0, 0.0, 22.0]], "atoms": ["W1 0.00 0.00 0.00", "Cl2 4.15 2.41 -0.20", "Cl3 0.62 2.49 -0.03", "Cl4 0.72 0.41 2.22", "Cl5 -0.39 -2.18 0.49", "Co6 0.10 0.06 -2.41", "Si7 2.05 -1.06 -2.12", "Si8 -1.81 -1.05 -2.11", "Cl -2.09 0.75 0.49", "Cl 2.48 -0.70 -0.03", "Si 3.90 2.25 -2.26", "Si 0.11 2.30 -2.12", "Co 2.00 -3.16 -2.85", "Co -1.75 -3.17 -2.82", "Co -3.62 0.06 -2.82", "Co 3.87 0.07 -2.96", "Si 1.93 1.11 -3.44", "Si 0.11 -2.06 -3.55", "Si -1.73 1.12 -3.55", "Si 0.13 0.07 -4.98", "Si -3.64 -2.11 -3.59", "Si 3.90 -2.13 -3.59", "Co -5.46 3.35 -2.93", "Co 1.99 3.32 -2.97", "Si 0.15 -4.24 -2.25", "Si -3.60 2.25 -2.25"]}, "run_times": ["the ground state of a slab in VASP, in PBEsol and then RPBE and then r²SCAN (88 atoms): 2,554 s on 16 vCPUs (Intel Xeon).", "a core hole of a slab in VASP, in PBEsol and then RPBE and then r²SCAN, 8 runs (88 atoms): 1,986 to 3,005 s each on 16 vCPUs (AMD EPYC, Intel Xeon)."]}